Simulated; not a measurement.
{"formula": "NaY(BH4)4", "space_group": "Cmcm", "property": "relaxed structure and formation energy", "method": {"name": "r²SCAN", "program": "dft", "known_error": "On compounds other than oxides and halides in our tests, it missed measured formation enthalpies by 0.06 eV per atom and volumes by 1.6% on average. Its competing phases and elements may have used any of our builds. Put on one zero, their energies agreed within 0.13 meV per atom in nine of ten, but about one magnetic run in fifty ended in another state."}, "notes": ["The hull is built from a list of measured and predicted phases of these elements, in the same method. Most of those were relaxed by a learned potential and then loosely by DFT, which in a few left the potential's cell as it was.", "In our tests the cohesive energies of 22 transition metals missed by 0.4 eV per atom on average, and a compound carries its elements' errors in proportion.", "The formation energy leaves out zero-point energy, which matters with so much hydrogen.", "A label such as B1 counts that element's sites, in the structure's order.", "The formation energy is relative to bcc Na, hcp Y (ferromagnetic in r²SCAN, unlike the real metal; the moments lower that metal by about 40 meV per Y atom), α-rhombohedral B and H₂ molecules.", "The gap in r²SCAN is typically 20 to 30% too narrow, by our tests."], "caution": "Some of these results are doubtful; see the notes after them.", "values": {"formation_energy_eV_per_atom": -0.333, "energy_above_hull_meV_per_atom": 15, "cohesive_energy_eV_per_atom": 3.39, "band_gap_eV": 6.25, "gap_is_direct": false, "least_direct_gap_eV": 6.28, "density_g_per_cm3": 1.23, "volume_Å3_per_atom": 10.49, "magnetic_order": "none", "dimensions_of_bonding": 3, "is_polar": false, "nearest_neighbours_Å": {"B–H": 1.2, "Na–H": 2.27, "Y–H": 2.29}, "neighbours": {"Na": "6 H (2 at 2.27 and 4 at 2.55 Å)", "Y": "12 H (2 at 2.29, 6 at 2.31 and 4 at 2.35 Å) [distorted YH₁₂ cuboctahedron]", "B1 and B2": "4 H at 1.20 to 1.23 Å", "H1": "1 B at 1.20 Å and 1 Na at 2.27 Å", "H2, H4, H5 and H6": "1 B at 1.23 Å and 1 Y at 2.29 to 2.35 Å", "H3": "1 B at 1.20 Å and 2 Na at 2.55 Å"}, "shortest_distances_of_other_pairs_Å": {"Y–B": 2.46, "Na–B": 2.83}, "lowest_mixture_of_other_formulas": [{"formula": "Y(BH4)3", "space_group": "Fm-3c", "share_of_atoms": 0.727, "formation_energy_eV_per_atom": -0.335, "structure_is_by_analogy": true}, {"formula": "NaBH4", "space_group": "P4_2/nmc", "share_of_atoms": 0.273, "formation_energy_eV_per_atom": -0.383, "structure_is_from": "the Materials Project"}], "energy_above_that_mixture_meV_per_atom": 15}, "structure": {"cell": {"a": 8.393, "b": 12.166, "c": 9.037}, "sites": [["Na", "4a", 0, 0, 0], ["Y", "4c", 0, 0.3496, 0.25], ["B", "8f", 0, 0.2316, 0.0286], ["B", "8g", 0.2424, 0.466, 0.25], ["H", "8f", 0, 0.1766, 0.5813], ["H", "8f", 0, 0.3296, 0.5046], ["H", "8g", 0.1374, 0.0197, 0.25], ["H", "8g", 0.2284, 0.867, 0.25], ["H", "16h", 0.1184, 0.2151, 0.1066], ["H", "16h", 0.1601, 0.4858, 0.1405]], "relaxed_in": "r²SCAN", "before_relaxation": {"source": "a calculated one from the Materials Project", "space_group": "Cmcm", "cell": {"a": 8.669, "b": 12.366, "c": 9.263}, "sites": [["Na", "4a", 0, 0, 0], ["Y", "4c", 0, 0.3544, 0.25], ["B", "8f", 0, 0.2398, 0.0319], ["B", "8g", 0.2409, 0.4641, 0.25], ["H", "8f", 0, 0.1851, 0.5751], ["H", "8f", 0, 0.3369, 0.5012], ["H", "8g", 0.1413, 0.0164, 0.25], ["H", "8g", 0.2327, 0.8662, 0.25], ["H", "16h", 0.1157, 0.2242, 0.1083], ["H", "16h", 0.1617, 0.4853, 0.1422]]}}, "notes_on_the_results": {"notes": ["A learned potential took the relaxation's first steps, and DFT finished it. Its relaxation looked for no distortion of lower symmetry, except any that an order of spins or orbitals brings. A separate calculation of its harmonic phonons, in the same method, gave an imaginary mode. That may mean that the crystal would distort at 0 K. These values are for the structure as given.", "Through its 6 H, Na shares edges with 2 Na, and corners with 6 B. Through its 12 H, Y shares faces with 4 B. Through its 4 H, B1 shares a face with 1 Y, and a corner with 1 Na. Through its 4 H, B2 shares a face with 1 Y, and corners with 2 Na.", "Another structure of this formula, one from the Materials Project in space group C222_1, lies 1 meV per atom below the crystal, which counts as a tie, and its volume is about 5% larger.", "The relaxed crystal is itself among the listed phases, one from the Materials Project, and the Materials Project or the COD lists a sample in its space group.", "No moments survive from a start with parallel spins.", "The band gap is indirect, from a point near k = (0.46, 0.08, 0.46) to a point near k = (0, 1, 0.17). The least direct gap lies at the zone-boundary point k = (0, 1, 0). Here k is in the reciprocal axes of the conventional cell."]}, "run_times": {"relaxation_and_ground_state": ["The learned potential PET-MAD, first guess at the structure, which DFT may not use (44 atoms): 21 s on 4 vCPUs (AMD EPYC).", "r²SCAN single point (44 atoms, 3×3×3 k-mesh, spin-polarised): 8 s on 16 vCPUs (AMD EPYC).", "r²SCAN relaxation, 2 runs (44 atoms): 13 s (96 k-points, 2 steps) and 15 s (3×3×3 k-mesh, 8 steps) on 16 vCPUs (AMD EPYC).", "r²SCAN single point with band energies, 4 runs (44 atoms, 3×3×3 k-mesh): from 6 s (bands at 10 k-points) to 11 s (bands at 33 k-points) on 16 vCPUs (AMD EPYC), summing to 32 s.", "Together these used 20 vCPU-minutes."]}}